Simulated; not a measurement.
{"formula": "Sr2Mg3InSn4", "space_group": "P-4m2", "property": "orbital make-up of the electronic states", "method": {"name": "r²SCAN, with Löwdin's projections of the states", "program": "our DFT code", "known_error": "In our tests on 61 crystals, our DFT code and VASP agreed within 0.05 eV on a centre and 1 point on a share nine times in ten, but another choice of orbitals often changes a share by 10 to 60% of itself, and typically moves a centre by 0.1 eV, or by 0.3 for an early metal's d and 0.7 for a metal's p."}, "notes": ["Our DFT code projects the states on free atoms' orbitals, made orthogonal by Löwdin's method, and our own script averages over energy, so counts and shares are approximate.", "A shell's centre is the mean energy of the middle 80% of its filled states, over all its element's atoms, and its marks are the means around their 10% and 90% points. Its count includes its share of the bonds, so a formally empty shell has one too.", "Energies are from the Fermi level, and states are counted down to −17 eV. A shell may have gaps between its marks, so its centre is a mean and needn't be a level. Weight in a distant band can pull a mark far out, and the centre too.", "Densities of states are of both spins, and are converged to about 5%, except beside narrow peaks and in dips. Those at the Fermi level are averaged over about 0.1 eV, so beside a steep edge they take in its tail.", "The rest of the states lies in shells that aren't named, such as most elements' outer s, or in no orbital, as between the atoms. Most metals' empty p shells aren't projected on, so their neighbours' counts and shares take in part of that weight.", "The empty d shell of Sr is projected on for the shares, and not for the counts.", "The d shell of Sr is wide enough to take in part of the neighbours' states, so its weight at the Fermi level can be too high.", "These states are calculated without spin–orbit coupling, which would split In 5p and Sn 5p."], "structure": {"cell": {"a": 4.906, "c": 11.874}, "sites": [["Sr", "2g", 0, 0.5, 0.2651], ["Mg", "1a", 0, 0, 0], ["Mg", "2g", 0, 0.5, 0.627], ["In", "1b", 0.5, 0.5, 0], ["Sn", "1c", 0.5, 0.5, 0.5], ["Sn", "1d", 0, 0, 0.5], ["Sn", "2g", 0, 0.5, 0.8602]], "relaxed_in": "r²SCAN", "starting_structure": "a calculated one from the Alexandria database"}, "values": {"filled_shells": {"In 5s": {"electrons_per_atom": 1.2, "centre_eV": -6.22, "lower_mark_eV": -9.2, "upper_mark_eV": -2.1}, "In 5p": {"electrons_per_atom": 2.2, "centre_eV": -3.86, "lower_mark_eV": -8.1, "upper_mark_eV": -1.5}, "Sn 5s": {"electrons_per_atom": 1.6, "centre_eV": -7.51, "lower_mark_eV": -9.2, "upper_mark_eV": -3.3}, "Sn 5p": {"electrons_per_atom": 3.7, "centre_eV": -2.46, "lower_mark_eV": -5.2, "upper_mark_eV": -0.8}}, "states_at_the_fermi_level_per_eV_per_atom": 0.18, "mean_states_per_eV_per_atom_in_ranges_from_the_fermi_level": {"−1.5 to 0 eV": 0.34, "−0.3 to 0 eV": 0.23, "0 to 0.3 eV": 0.15, "0 to 1.5 eV": 0.39}, "shares_at_the_fermi_level_percent": {"Sn 5p": 44, "Sr 4d": 12, "In 5s": 11, "Sn 5s": 9, "In 5p": 7, "the rest": 17}, "states_at_the_fermi_level_per_eV_per_atom_of_its_element": {"Sr 4d": 0.1, "In 5s": 0.2, "In 5p": 0.13, "Sn 5s": 0.041, "Sn 5p": 0.19}}, "ground_state": {"method": "r²SCAN", "program": "our DFT code", "energy_above_hull_meV_per_atom": 46, "magnetic_order": "none"}, "notes_on_the_results": {"notes": ["Within 1.5 eV of the Fermi level the density of states, per eV and atom and averaged over about 0.1 eV, is highest (0.62) at the upper end of that range. Within 1.5 eV of the Fermi level it is lowest (0.15) at +0.15 eV."]}, "run_times": {"this_property": ["Our DFT code, r²SCAN single point with density of states, 2 runs (10 atoms, 147 k-points, 1,176-point k-mesh for the density of states): 32 to 40 s each on 16 vCPUs (AMD EPYC).", "Of these, the runs added for the analysis of the shells (methods run: r²SCAN) used 11 vCPU-minutes.", "Of these, the runs added for the analysis of the Fermi level (methods run: r²SCAN) used 8.5 vCPU-minutes.", "A calculation may also rest on runs that weren't added for it."]}}